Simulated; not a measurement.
{"material": "amorphous Si₀.₈Y₀.₂O₁.₃₈N₀.₃₅ on GaN", "family": "amorphous insulators on GaN and silicon carbide", "design": {"channel": "GaN", "host": "Si", "guest": "Y", "share": 0.2, "nitrogen": 0.2}, "what": "one cell of amorphous Si₀.₈Y₀.₂O₁.₃₈N₀.₃₅", "formula": "Y8N14O55Si32", "method": "Quenched from the melt with the learned potential PET-MAD, which also gave the vibrations, and relaxed with its cell in r²SCAN (our DFT code). The gap with vibrations is from one snapshot, so its difference from the gap at rest is noisy. A gap is at Γ. It passes over one filled level for every 20 anions, and up to as many empty ones that are spread over fewer than ten atoms. The optical permittivity is from r²SCAN in VASP.", "check_against_measurements": {"summary": "Barriers for holes were compared with 18 photoemission values from three groups, mostly of simple oxides on GaN. A change of insulator within one group's values was 0.63 eV off, against 1.03 eV for predicting no change, but among the metal oxides alone it was hardly better than predicting no change. Barriers for electrons failed the same check (1.6 eV off, no better than no change), and oxynitrides, the interface's own dipole and the other properties are unchecked.", "properties": {"barrier for holes": {"bar": "missed, with an error in a change of 0.63 eV, where 0.5 was allowed and predicting no change gives 1.03", "least_change_taken_as_resolved": "0.65 eV"}}, "failed": {"barrier for electrons": "an error in a change of 1.63 eV, against a bar of 0.50 and 1.60 for predicting no change"}}, "known_limit": "Against 12 measured cases on GaN and SiC, ten of this method's conduction edges were within about 0.8 eV, as often high as low. MgO's was about 3 eV too low, and that of an oxide of Al and Ti 1.5 eV too high. So a change in the barrier for electrons between insulators was no better than predicting none.", "caveats": ["By our own rule, a cell is partly crystallised if its cations' strongest Bragg peak is over half a perfect crystal's. Glassy ones have 0.15 to 0.4 of it, and some lie between.", "The hybrid's gaps of these glasses can miss those of real films by about 2 eV either way. Silica's is 9.9 eV against a measured 8.9 (Afanas'ev and Stesmans, 2000), and MgO's barriers on GaN are 2.3 eV for holes and 0.1 for electrons, against a measured 1.2 and 2.8 (Supardan and colleagues, 2019)."], "quench_ps": 13.8, "partly_crystallised": false, "density_g_cm3": 3.073, "optical_permittivity_zz": 2.838, "gap_ev": {"r2scan": 4.572, "hse06": 5.56, "dielectric_dependent_pbe0": 7.262, "dielectric_dependent_pbe0_with_vibrations": 6.496}, "cations": {"Si": {"anions_around": 4.0, "median_bond_angstrom": 1.643}, "Y": {"anions_around": 6.375, "median_bond_angstrom": 2.36}}, "largest_force_left_ev_angstrom": 0.049, "structure_from_learned_potential": {"lattice_angstrom": [[11.34, 0.0, 0.0], [0.0, 11.34, 0.0], [0.0, 0.0, 11.34]], "sites_fractional": [["Si", 0.9858, 0.2788, 0.6508], ["O", 0.7479, 0.1518, 0.6994], ["Si", 0.8464, 0.3718, 0.1342], ["O", 0.0887, 0.4017, 0.3349], ["O", 0.8072, 0.3889, 0.271], ["O", 0.1825, 0.5828, 0.2544], ["O", 0.6356, 0.8207, 0.1981], ["O", 0.4986, 0.2456, 0.7861], ["O", 0.2424, 0.5115, 0.6332], ["Si", 0.1328, 0.3056, 0.4306], ["O", 0.0392, 0.5564, 0.7158], ["O", 0.5537, 0.5561, 0.1229], ["O", 0.0668, 0.1924, 0.7371], ["O", 0.485, 0.2196, 0.5592], ["Si", 0.9621, 0.6692, 0.7618], ["Si", 0.5125, 0.8894, 0.7885], ["O", 0.1773, 0.889, 0.6785], ["O", 0.0624, 0.7198, 0.0898], ["Si", 0.5487, 0.6163, 0.7992], ["Si", 0.7586, 0.2857, 0.7506], ["Y", 0.5418, 0.5985, 0.3062], ["O", 0.0877, 0.8194, 0.3062], ["O", 0.1821, 0.6077, 0.9159], ["O", 0.8783, 0.8207, 0.1971], ["O", 0.6085, 0.7162, 0.4445], ["O", 0.86, 0.6064, 0.8396], ["O", 0.5221, 0.2738, 0.3262], ["Si", 0.7769, 0.1698, 0.9869], ["O", 0.5863, 0.5851, 0.664], ["Y", 0.0449, 0.9982, 0.7627], ["O", 0.3767, 0.4488, 0.2802], ["O", 0.9095, 0.1563, 0.937], ["N", 0.0778, 0.364, 0.5642], ["O", 0.0414, 0.9563, 0.0082], ["Si", 0.9761, 0.1016, 0.4728], ["Si", 0.2938, 0.9226, 0.6032], ["Si", 0.003, 0.7464, 0.2175], ["O", 0.8052, 0.479, 0.0436], ["O", 0.6694, 0.9843, 0.3527], ["O", 0.4958, 0.9238, 0.9273], ["O", 0.5057, 0.3727, 0.9934], ["Si", 0.3903, 0.1004, 0.1257], ["O", 0.616, 0.9746, 0.7444], ["Si", 0.1854, 0.966, 0.0086], ["Y", 0.3126, 0.1893, 0.8453], ["N", 0.2882, 0.2761, 0.4233], ["N", 0.0847, 0.6011, 0.4786], ["O", 0.7724, 0.2464, 0.1091], ["N", 0.8942, 0.3437, 0.7484], ["Si", 0.534, 0.5143, 0.9916], ["Si", 0.3076, 0.55, 0.2009], ["N", 0.4288, 0.5721, 0.8891], ["Y", 0.0112, 0.3139, 0.9095], ["Si", 0.6636, 0.5077, 0.575], ["Si", 0.5529, 0.2599, 0.924], ["N", 0.7739, 0.7176, 0.0306], ["O", 0.0782, 0.175, 0.4042], ["Si", 0.2934, 0.5179, 0.9273], ["Si", 0.781, 0.9479, 0.4332], ["O", 0.9098, 0.2052, 0.5487], ["Si", 0.1256, 0.7294, 0.9623], ["N", 0.2588, 0.3889, 0.8507], ["O", 0.2663, 0.8511, 0.4816], ["Si", 0.3002, 0.4062, 0.7056], ["Y", 0.8602, 0.8991, 0.9793], ["N", 0.4676, 0.1461, 0.9847], ["N", 0.2731, 0.0067, 0.1221], ["O", 0.7796, 0.584, 0.5262], ["Si", 0.3417, 0.1989, 0.5416], ["Si", 0.5279, 0.3134, 0.6596], ["O", 0.3751, 0.6737, 0.2285], ["O", 0.3, 0.4958, 0.0701], ["Si", 0.5634, 0.021, 0.0118], ["O", 0.5543, 0.7565, 0.7901], ["O", 0.605, 0.4645, 0.4499], ["O", 0.4381, 0.4229, 0.6699], ["Si", 0.7449, 0.69, 0.4302], ["Si", 0.1025, 0.5132, 0.5942], ["Y", 0.0667, 0.8046, 0.515], ["Si", 0.7751, 0.5897, 0.956], ["Si", 0.0758, 0.5462, 0.3423], ["Si", 0.5674, 0.93, 0.2654], ["O", 0.7573, 0.9703, 0.5694], ["O", 0.3063, 0.0638, 0.5642], ["N", 0.6699, 0.363, 0.6453], ["O", 0.2858, 0.2644, 0.6609], ["Si", 0.7542, 0.742, 0.1736], ["O", 0.2023, 0.0498, 0.8898], ["N", 0.6437, 0.5511, 0.8953], ["Si", 0.3867, 0.3039, 0.304], ["N", 0.5185, 0.0225, 0.1572], ["N", 0.6984, 0.2636, 0.8917], ["O", 0.8802, 0.0416, 0.3847], ["O", 0.2259, 0.8296, 0.9712], ["Si", 0.7467, 0.0104, 0.7052], ["O", 0.8287, 0.8094, 0.4306], ["O", 0.4545, 0.8945, 0.3385], ["O", 0.0232, 0.7597, 0.8643], ["O", 0.9443, 0.7578, 0.6555], ["Y", 0.2874, 0.846, 0.2797], ["O", 0.0215, 0.9999, 0.5586], ["O", 0.8511, 0.9563, 0.7871], ["Y", 0.6927, 0.3005, 0.3859], ["O", 0.9801, 0.3529, 0.0891], ["O", 0.4034, 0.9067, 0.6968], ["O", 0.9699, 0.6177, 0.2744], ["O", 0.7452, 0.6463, 0.2857], ["O", 0.3498, 0.2229, 0.1908], ["N", 0.7103, 0.0354, 0.9978]]}, "structure_after_r2scan": {"lattice_angstrom": [[11.639, -0.203, 0.023], [-0.203, 11.252, 0.26], [0.023, 0.26, 11.092]], "sites_fractional": [["Si", 0.9791, 0.2648, 0.651], ["O", 0.7285, 0.1561, 0.6954], ["Si", 0.8415, 0.3737, 0.1392], ["O", 0.1043, 0.4107, 0.3314], ["O", 0.8173, 0.3911, 0.2811], ["O", 0.1965, 0.6036, 0.2588], ["O", 0.6425, 0.8179, 0.1893], ["O", 0.4954, 0.262, 0.8048], ["O", 0.2385, 0.5036, 0.6413], ["Si", 0.1356, 0.309, 0.4333], ["O", 0.0384, 0.5525, 0.718], ["O", 0.5735, 0.5631, 0.1419], ["O", 0.0477, 0.1693, 0.7385], ["O", 0.4764, 0.2178, 0.5786], ["Si", 0.9746, 0.6707, 0.7584], ["Si", 0.5032, 0.8908, 0.7754], ["O", 0.1811, 0.8668, 0.6486], ["O", 0.0475, 0.7052, 0.075], ["Si", 0.5467, 0.6178, 0.8117], ["Si", 0.7537, 0.2857, 0.7528], ["Y", 0.537, 0.6323, 0.3147], ["O", 0.0983, 0.8248, 0.278], ["O", 0.2066, 0.6106, 0.9266], ["O", 0.8856, 0.8235, 0.1924], ["O", 0.6267, 0.7288, 0.4582], ["O", 0.8682, 0.617, 0.8399], ["O", 0.52, 0.2827, 0.3449], ["Si", 0.7568, 0.1679, 0.0082], ["O", 0.5838, 0.5956, 0.673], ["Y", 0.0465, 0.9653, 0.7384], ["O", 0.3772, 0.4548, 0.2929], ["O", 0.886, 0.1353, 0.9713], ["N", 0.0748, 0.3582, 0.567], ["O", 0.0449, 0.9646, 0.9717], ["Si", 0.9704, 0.1045, 0.4576], ["Si", 0.2969, 0.9158, 0.5807], ["Si", 0.0048, 0.7472, 0.2047], ["O", 0.8055, 0.4884, 0.0524], ["O", 0.6609, 0.9769, 0.3441], ["O", 0.4728, 0.9533, 0.9032], ["O", 0.5286, 0.3743, 0.0267], ["Si", 0.3855, 0.1116, 0.1274], ["O", 0.6187, 0.9591, 0.7318], ["Si", 0.1845, 0.9719, 0.978], ["Y", 0.3191, 0.1715, 0.8724], ["N", 0.2862, 0.2819, 0.436], ["N", 0.0921, 0.6025, 0.4814], ["O", 0.7557, 0.2505, 0.1252], ["N", 0.8925, 0.3286, 0.7512], ["Si", 0.5483, 0.518, 0.0118], ["Si", 0.3092, 0.546, 0.2013], ["N", 0.4376, 0.5567, 0.908], ["Y", 0.0052, 0.2783, 0.9162], ["Si", 0.6591, 0.5209, 0.5833], ["Si", 0.5585, 0.2724, 0.9388], ["N", 0.7808, 0.729, 0.0244], ["O", 0.0741, 0.1845, 0.3938], ["Si", 0.3001, 0.5048, 0.9392], ["Si", 0.7785, 0.9534, 0.4206], ["O", 0.9062, 0.1968, 0.5438], ["Si", 0.1365, 0.7228, 0.9641], ["N", 0.2631, 0.3794, 0.8629], ["O", 0.273, 0.8602, 0.449], ["Si", 0.2983, 0.3976, 0.7143], ["Y", 0.855, 0.9273, 0.9797], ["N", 0.4786, 0.157, 0.0068], ["N", 0.2625, 0.0665, 0.0607], ["O", 0.7828, 0.5883, 0.5375], ["Si", 0.3366, 0.199, 0.5554], ["Si", 0.5224, 0.3204, 0.668], ["O", 0.3829, 0.6697, 0.191], ["O", 0.2906, 0.4702, 0.084], ["Si", 0.5436, 0.018, 0.0141], ["O", 0.5305, 0.7577, 0.8119], ["O", 0.6007, 0.4849, 0.4552], ["O", 0.4305, 0.4243, 0.6648], ["Si", 0.7549, 0.6964, 0.4354], ["Si", 0.104, 0.5077, 0.5994], ["Y", 0.0724, 0.8069, 0.4916], ["Si", 0.7812, 0.5995, 0.9566], ["Si", 0.0864, 0.5533, 0.3431], ["Si", 0.5632, 0.9087, 0.2633], ["O", 0.7583, 0.9834, 0.557], ["O", 0.3019, 0.0612, 0.557], ["N", 0.6636, 0.3721, 0.6515], ["O", 0.2802, 0.2537, 0.6776], ["Si", 0.7605, 0.7436, 0.1701], ["O", 0.2156, 0.0158, 0.8377], ["N", 0.6488, 0.5606, 0.9035], ["Si", 0.3886, 0.309, 0.3198], ["N", 0.4776, 0.989, 0.1603], ["N", 0.698, 0.2642, 0.8988], ["O", 0.8742, 0.0518, 0.3649], ["O", 0.224, 0.8319, 0.0064], ["Si", 0.743, 0.0141, 0.6957], ["O", 0.8366, 0.8198, 0.4274], ["O", 0.4678, 0.8266, 0.3336], ["O", 0.0565, 0.7555, 0.8482], ["O", 0.9582, 0.7683, 0.6517], ["Y", 0.2964, 0.8272, 0.2526], ["O", 0.0196, 0.9949, 0.5358], ["O", 0.846, 0.9643, 0.7804], ["Y", 0.6878, 0.3236, 0.3976], ["O", 0.9656, 0.3447, 0.0844], ["O", 0.4069, 0.8946, 0.6702], ["O", 0.9786, 0.6193, 0.2772], ["O", 0.7515, 0.6516, 0.2922], ["O", 0.3539, 0.2171, 0.2143], ["N", 0.6869, 0.0314, 0.0165]]}, "run_times": ["r²SCAN and HSE06 on the channel's crystal in our DFT code (4 atoms): 11 s on 16 vCPUs (Intel Xeon).", "melt, quench and vibrations of the glass with PET-MAD, 6 runs (109 atoms): 800 to 2,280 s each on 4 vCPUs (AMD EPYC, Intel Xeon).", "r²SCAN relaxation of the glass in our DFT code, 6 runs (109 atoms): 178 to 402 s each on 16 vCPUs (AMD EPYC).", "levels of the glass in our DFT code, once with HSE06 and twice with dielectric-dependent PBE0, 6 runs (109 atoms): 219 to 388 s each on 16 vCPUs (AMD EPYC, Intel Xeon).", "melt and quench of the insulator on the channel with PET-MAD, 10 runs (299 atoms): 759 to 1,941 s each on 16 vCPUs (AMD EPYC, Intel Xeon).", "r²SCAN relaxation of the stack in our DFT code, 10 runs (389 atoms): 534 to 835 s each on 16 vCPUs (AMD EPYC)."]}